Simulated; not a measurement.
{"formula": "Rb2TbScTe4", "space_group": "P2/m", "property": "relaxed structure and formation energy", "method": {"name": "r²SCAN+rVV10", "program": "our DFT code"}, "notes": ["A learned potential took the relaxation's first steps, and DFT finished it. No distortion of lower symmetry was looked for, except any that an order of spins or orbitals brings, so the crystal may be unstable against one.", "The hull is built from a list of measured and predicted phases of these elements, in the same method. Most of those were relaxed by a learned potential and then loosely by DFT, which in a few left the potential's cell as it was.", "A label such as Rb1 counts that element's sites, in the structure's order.", "The formation energy is relative to bcc Rb, hcp Tb (taken without spin, though weak 5d moments would lower that metal by about 20 meV per atom in r²SCAN with 4f frozen), hcp Sc (ferromagnetic in r²SCAN+rVV10, unlike the real metal; the moments lower that metal by about 40 meV per Sc atom) and trigonal Te.", "Our list of phases has no other structure of this formula, so none was compared.", "Tb is calculated as trivalent, with its 4f electrons held in the core, so their moment and levels are left out. Its PAW file is pslibrary's, regenerated with an added f projector that was set by agreement with VASP.", "Holding 4f in the core leaves false steps in formation energy from one lanthanide to the next. The energy above the hull mostly cancels these steps. A frozen 4f shell overstates the lanthanides' contraction. In our r²SCAN tests against measured cells, insulators' volumes were typically 2% too large with Pr or Nd and 1 to 2% too small with Dy to Tm, against 0.5% too large with Y, La or Lu.", "The gap in r²SCAN+rVV10 is typically 20 to 30% too narrow, by our tests."], "values": {"formation_energy_eV_per_atom": -1.557, "energy_above_hull_meV_per_atom": 8, "band_gap_eV": 1.27, "gap_is_direct": true, "least_direct_gap_eV": 1.27, "density_g_per_cm3": 5.21, "volume_Å3_per_atom": 35.29, "magnetic_order_without_4f_moments": "none", "dimensions_of_bonding": 3, "is_polar": false, "nearest_neighbours_Å": {"Sc–Te": 2.98, "Tb–Te": 3.08, "Rb–Te": 3.56}, "neighbours": {"Rb1": "6 Te (2 at 3.64 and 4 at 3.65 Å) [RbTe₆ octahedron, angles 74 to 106°]", "Rb2": "6 Te at 3.56 Å", "Tb": "6 Te (4 at 3.08 and 2 at 3.09 Å) [TbTe₆ octahedron, angles 85 to 95°]", "Sc": "6 Te (2 at 2.98 and 4 at 2.99 Å) [ScTe₆ octahedron, angles 85 to 95°]", "Te1": "1 Sc at 2.98 Å, 2 Tb at 3.08 Å and 3 Rb (2 at 3.56 and 1 at 3.64 Å)", "Te2": "2 Sc at 2.99 Å, 1 Tb at 3.09 Å and 3 Rb (1 at 3.56 and 2 at 3.65 Å)"}, "lowest_mixture_of_other_formulas": [{"formula": "RbScTe2", "space_group": "R-3m", "share_of_atoms": 0.5, "formation_energy_eV_per_atom": -1.474, "structure_is_by_analogy": true}, {"formula": "RbTbTe2", "space_group": "R-3m", "share_of_atoms": 0.5, "formation_energy_eV_per_atom": -1.657, "structure_is_by_analogy": true}], "energy_above_that_mixture_meV_per_atom": 8}, "structure": {"cell": {"a": 7.626, "b": 4.399, "c": 8.792, "beta": 106.77}, "sites": [["Rb", "1a", 0, 0, 0], ["Rb", "1e", 0.5, 0.5, 0], ["Tb", "1f", 0, 0.5, 0.5], ["Sc", "1g", 0.5, 0, 0.5], ["Te", "2m", 0.2438, 0, 0.6996], ["Te", "2n", 0.2789, 0.5, 0.3059]], "relaxed_in": "r²SCAN+rVV10", "before_relaxation": {"source": "a calculated one from the Alexandria database", "space_group": "P2/m", "cell": {"a": 7.701, "b": 4.445, "c": 8.9, "beta": 106.74}, "sites": [["Rb", "1a", 0, 0, 0], ["Rb", "1e", 0.5, 0.5, 0], ["Tb", "1f", 0, 0.5, 0.5], ["Sc", "1g", 0.5, 0, 0.5], ["Te", "2m", 0.2434, 0, 0.6973], ["Te", "2n", 0.2802, 0.5, 0.3083]]}}, "notes_on_the_results": {"notes": ["Through its 6 Te, Tb shares edges with 2 Tb and 4 Sc. Through its 6 Te, Sc shares edges with 4 Tb and 2 Sc. That count leaves out Rb.", "No moments survive from a start with parallel spins.", "The band gap is direct, at Γ. The conduction bands are as low at the zone-boundary point k = (0.5, 0.5, −0.5), to within 0.01 eV. The calculation leaves out spin–orbit coupling, which may narrow its gap. In our tests on 257 tellurides, it took 0.2 eV off the gap in the median, and up to 0.6. Here k is in the reciprocal axes of the conventional cell.", "A further run with spin–orbit coupling gave no result, since in it the electrons did not reach self-consistency."], "on_the_method": {"known_error": "On compounds with a large volume per atom in our tests, it missed measured formation enthalpies by 0.06 eV per atom and volumes by 1.7% on average. Its competing phases and elements may have used any of our builds. Put on one zero, their energies agreed within 0.13 meV per atom in nine of ten, but about one magnetic run in fifty ended in another state."}}, "run_times": {"relaxation_and_ground_state": ["The learned potential PET-OMat, first guess at the structure, which DFT may not use (8 atoms): 8 s on 4 vCPUs (AMD EPYC).", "Our DFT code, r²SCAN+rVV10 single point (8 atoms, 32 k-points, spin-polarised): 10 s on 4 vCPUs (AMD EPYC).", "Our DFT code, r²SCAN+rVV10 relaxation (8 atoms, 32 k-points, 6 steps): 10 s on 4 vCPUs (AMD EPYC).", "Our DFT code, r²SCAN+rVV10 relaxation (8 atoms, 140 k-points, 3 steps): 15 s on 16 vCPUs (Intel Xeon).", "Our DFT code, r²SCAN+rVV10 single point with band energies (8 atoms, 36 k-points, bands at 96 k-points): 13 s on 16 vCPUs (Intel Xeon).", "Our DFT code, r²SCAN+rVV10 single point with band energies (8 atoms, 36 k-points, bands at 21 k-points): 25 s on 4 vCPUs (Intel Xeon)."]}}